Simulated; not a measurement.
{"formula": "Ba3BiO6", "space_group": "R-3", "property": "orbital make-up of the electronic states", "method": {"name": "r²SCAN, with Löwdin's projections of the states", "program": "our DFT code", "known_error": "In our tests on 61 crystals, our DFT code and VASP agreed within 0.05 eV on a centre and 1 point on a share nine times in ten, but another choice of orbitals often changes a share by 10 to 60% of itself, and typically moves a centre by 0.1 eV, or by 0.3 for an early metal's d and 0.7 for a metal's p."}, "notes": ["Our DFT code projects the states on free atoms' orbitals, made orthogonal by Löwdin's method, and our own script averages over energy, so counts and shares are approximate.", "A shell's centre is the mean energy of the middle 80% of its filled states, over all its element's atoms, and its marks are the means around their 10% and 90% points. Its count includes its share of the bonds, so a formally empty shell has one too.", "What a shell has below the lowest energy that is counted, as in the 2s bands of N, O and F, is left out, so its count can be short.", "Energies are from the Fermi level, and states are counted down to −12 eV, or −17 for Ba 5p and Bi 6s. A shell may have gaps between its marks, so its centre is a mean and needn't be a level. Weight in a distant band can pull a mark far out, and the centre too.", "Densities of states are of both spins, and are converged to about 5%, except beside narrow peaks and in dips. Those at the Fermi level are averaged over about 0.1 eV, so beside a steep edge they take in its tail.", "The rest of the states lies in shells that aren't named, such as most elements' outer s, or in no orbital, as between the atoms. Most metals' empty p shells aren't projected on, so their neighbours' counts and shares take in part of that weight.", "The empty d shell of Ba is projected on for the shares, and not for the counts.", "The d shell of Ba is wide enough to take in part of the neighbours' states, so its weight at the Fermi level can be too high.", "These states are calculated without spin–orbit coupling, which would split Ba 5p and Bi 6p.", "The remaining notes are on the crystal's structure and ground state.", "r²SCAN can give a metal moments that are too large, or that the real one lacks, and can choose the wrong order."], "caution": "The crystal's structure or ground state is in some doubt; see the notes after the results.", "structure": {"cell": {"a": 6.506, "c": 15.133}, "sites": [["Ba", "3a", 0, 0, 0], ["Ba", "6c", 0, 0, 0.2622], ["Bi", "3b", 0, 0, 0.5], ["O", "18f", 0.0469, 0.2829, 0.5813]], "relaxed_in": "r²SCAN", "starting_structure": "a calculated one from the Alexandria database"}, "values": {"filled_shells": {"Ba 5p": {"electrons_per_atom": 5.9, "centre_eV": -10.44, "lower_mark_eV": -10.8, "upper_mark_eV": -9.3}, "Bi 6s": {"electrons_per_atom": 0.9, "centre_eV": -7.7, "lower_mark_eV": -9.6, "upper_mark_eV": -7.4}, "Bi 6p": {"electrons_per_atom": 1.1, "centre_eV": -3.12, "lower_mark_eV": -3.9, "upper_mark_eV": -2.7}, "O 2p": {"electrons_per_atom": 5.1, "centre_eV": -1.22, "lower_mark_eV": -3.7, "upper_mark_eV": -0.3}}, "states_at_the_fermi_level_per_eV_per_atom": 0.64, "mean_states_per_eV_per_atom_in_ranges_from_the_fermi_level": {"−1.5 to 0 eV": 1.54, "−0.3 to 0 eV": 0.89, "0 to 0.3 eV": 0.34, "0 to 1.5 eV": 0.068}, "shares_at_the_fermi_level_percent": {"O 2p": 93, "Ba 5d": 3, "the rest": 4}, "states_at_the_fermi_level_per_eV_per_atom_of_its_element": {"Ba 5d": 0.057, "Bi 6s": 0.002, "Bi 6p": 0.005, "O 2p": 0.99}}, "ground_state": {"method": "r²SCAN", "program": "our DFT code", "energy_above_hull_meV_per_atom": 82, "magnetic_order": "ferromagnetic", "kind_of_order_is_decided_in_this_method": false}, "notes_on_the_results": {"notes": ["Within 1.5 eV of the Fermi level the density of states, per eV and atom and averaged over about 0.1 eV, is highest (2.01) at −0.65 eV. It stays above half of that from −1.43 to −0.23 eV. Within 1.5 eV of the Fermi level it is lowest (0.000) at the upper end of that range.", "The remaining notes are on the crystal's structure and ground state.", "Another structure of this formula, one from Alexandria in space group P2_1/c, lies 12 meV per atom below the crystal.", "The crystal's carriers and moments are those of holes in its anions' p bands. A functional without exact exchange spreads such holes too far, and so can a hybrid on the same symmetric structure. A real crystal would probably trap them, on single anions or in bonds between two, and not be a magnetic metal."]}, "run_times": {"this_property": ["Our DFT code, r²SCAN single point with density of states, 2 runs (10 atoms, 7×7×7 k-mesh, 13×13×13 k-mesh for the density of states, spin-polarised): 53 to 63 s each on 16 vCPUs (AMD EPYC).", "Of these, the runs added for the analysis of the shells (methods run: r²SCAN) used 14 vCPU-minutes.", "Of these, the runs added for the analysis of the Fermi level (methods run: r²SCAN) used 17 vCPU-minutes.", "A calculation may also rest on runs that weren't added for it."]}}